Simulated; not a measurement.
{"material": "amorphous Si₅₈B₃₃Zn₉ oxide", "family": "silicate glasses and oxynitrides", "design": {"base": "Si", "second": "Zn", "second_percent": 9, "third": "B", "third_percent": 33, "fourth": null, "fourth_percent": 0, "nitrogen": 0}, "nominal_atomic_percent": {"B": 12.02, "O": 63.57, "Si": 21.13, "Zn": 3.28}, "method": "One cell of this glass, which learned potentials quenched from the melt and DFT then relaxed. One cell's values scatter about the glass's. Springs kept the hot anions from pairing. So fast a quench leaves more disorder than a real glass has, and the composition may really crystallise or unmix. VASP then calculated the cells in r²SCAN+rVV10 at one k-point, without spin. A cell counts as relaxed if no force is over 0.15 eV/Å. A learned potential proposes how the ions follow a strain or a field, and directions in which it slides are pinned. That can leave one cell's modulus a fifth too high. The moduli are Voigt's averages, an upper bound. Neighbours are counted within 1.32 times the cation's usual distance to its three nearest anions, and their means are over the cations. The mean bond length averages each kind of bond's median. The formation energy is from the elements' crystals and molecules, whose runs had their own cutoff and k-meshes, with no correction. The electrons' responses are plain r²SCAN's. The spectrum is of independent electrons on a finer mesh, with the empty bands raised by HSE06's shift. Tauc's line is fitted where α is 30,000 to 200,000 per cm, and no gap is given where it ends well below the cells' lowest transitions. The index is at 633 nm, from ε∞ in a finite field, with that spectrum's dispersion.", "check_against_measurements": {"summary": "Against measurements on dense films and bulk glasses of oxides and oxynitrides, this method's mean error, and its root-mean-square error in a change, were: density 1% low and 5% (45 cases); Young's modulus 18% low and 21% (29 cases); index 1% high and 3% (34 cases); dielectric constant κ 3% low and 37% (76 cases); Tauc gap 13% low and 23% (31 cases, and 1 with no value). Over amorphous materials of all sorts, they were 1% high and 2% for 50 bond lengths, and 1% high and 13% for 53 coordination numbers. No formation energy or thermal conductivity was compared.", "properties": {"density": {"bar": "met", "least_change_taken_as_resolved": "12%"}, "Young's modulus": {"bar": "missed, with an error in a change of 21% (23% among films), against a bar of 11% and 64% for predicting no change", "least_change_taken_as_resolved": "26%"}, "refractive index": {"bar": "missed, with an error in a change of 4.1% among films, against a bar of 3.5% and 19% for predicting no change", "least_change_taken_as_resolved": "7%"}, "dielectric constant κ": {"bar": "missed, with an error in a change of 37% (45% among films), against a bar of 15% and 90% for predicting no change", "least_change_taken_as_resolved": "57%"}, "Tauc gap": {"bar": "missed, with an error in a change of 23%, against a bar of 9% and 39% for predicting no change", "least_change_taken_as_resolved": "26%"}, "mean bond length": {"bar": "missed, with an error in a change of 2.7% among films, against a bar of 2% and 22% for predicting no change", "least_change_taken_as_resolved": "4%"}, "mean coordination number": {"bar": "missed, with an error in a change of 13% (15% among films), against a bar of 10% and 69% for predicting no change", "least_change_taken_as_resolved": "17%"}}}, "atoms_in_the_cell": {"B": 12, "O": 63, "Si": 21, "Zn": 3}, "density_g_per_cm3": 2.33, "youngs_modulus_gpa": 37.814, "mean_coordination": 3.611, "mean_bond_length_angstrom": 1.567, "formation_energy_ev_per_atom": -2.723, "bulk_modulus_gpa": 29.872, "shear_modulus_gpa": 14.668, "failures": [], "structure_from_the_learned_potential": {"cubic_cell_side_angstrom": 11.115, "positions_angstrom": {"B": [[1.709, 9.568, 1.077], [6.598, 10.385, 9.957], [5.098, 9.489, 0.476], [7.038, 4.388, 9.07], [5.962, 9.029, 7.967], [1.268, 9.989, 8.48], [1.196, 3.33, 1.508], [8.777, 3.126, 3.081], [1.883, 2.41, 3.637], [6.293, 2.765, 2.49], [9.142, 0.744, 2.425], [2.92, 8.245, 4.915]], "O": [[9.977, 3.306, 6.44], [0.45, 11.074, 8.561], [2.797, 7.683, 9.806], [1.963, 8.227, 1.165], [9.578, 8.836, 0.849], [1.607, 7.877, 5.071], [8.138, 5.175, 8.962], [1.473, 3.073, 6.851], [6.037, 7.882, 4.31], [1.281, 5.714, 6.63], [10.669, 1.13, 5.917], [10.211, 0.176, 1.755], [0.52, 4.355, 2.027], [7.121, 3.145, 9.635], [4.499, 0.257, 3.138], [9.465, 4.176, 3.59], [10.465, 7.592, 6.431], [6.398, 9.632, 0.004], [9.936, 7.097, 8.929], [10.958, 6.05, 4.441], [9.582, 10.873, 10.309], [5.484, 2.704, 3.587], [4.863, 9.296, 1.787], [1.545, 5.904, 0.082], [8.096, 6.293, 4.125], [6.722, 9.896, 8.716], [1.739, 4.56, 8.98], [3.622, 4.622, 7.129], [2.62, 10.115, 8.625], [9.859, 6.588, 2.244], [4.026, 6.673, 0.811], [0.818, 2.899, 4.355], [4.789, 8.549, 8.454], [5.877, 2.233, 1.304], [3.15, 6.221, 3.307], [6.333, 8.646, 6.733], [5.752, 5.868, 2.689], [7.939, 0.164, 2.453], [4.089, 9.742, 10.708], [9.439, 1.944, 3.034], [5.211, 1.097, 5.521], [2.985, 2.006, 4.348], [8.619, 6.536, 11.086], [2.418, 10.444, 1.837], [7.523, 3.338, 2.595], [9.475, 9.572, 7.999], [0.733, 10.01, 0.227], [9.202, 1.132, 8.096], [6.692, 0.618, 10.233], [4.552, 2.244, 9.938], [3.258, 9.158, 3.962], [3.85, 7.877, 5.842], [1.854, 2.369, 2.273], [3.817, 4.245, 1.718], [6.043, 1.447, 7.907], [7.493, 7.727, 2.042], [1.33, 3.252, 0.115], [5.915, 3.531, 6.307], [5.833, 4.822, 8.568], [5.67, 6.109, 6.272], [0.788, 8.729, 8.25], [7.822, 1.73, 5.962], [10.496, 4.826, 10.154]], "Si": [[10.274, 10.253, 0.534], [3.551, 9.02, 9.35], [6.016, 1.952, 9.432], [2.6, 7.098, 0.184], [5.454, 7.629, 5.789], [6.829, 6.92, 3.284], [4.206, 5.723, 2.168], [4.513, 1.532, 4.125], [10.391, 8.238, 7.908], [9.304, 1.796, 6.608], [5.224, 4.781, 7.063], [0.564, 6.817, 5.702], [9.943, 10.961, 8.726], [2.039, 4.492, 7.405], [9.545, 5.764, 3.609], [6.26, 1.954, 6.399], [0.971, 4.616, 10.398], [8.887, 7.452, 1.268], [3.723, 10.027, 2.716], [0.279, 2.634, 5.852], [9.325, 5.88, 9.794]], "Zn": [[4.224, 3.036, 0.436], [6.777, 0.578, 1.132], [1.496, 5.51, 3.018]]}}, "structure_relaxed_by_dft": {"cubic_cell_side_angstrom": 11.108, "positions_angstrom": {"B": [[1.704, 9.565, 1.074], [6.625, 10.369, 9.965], [5.135, 9.47, 0.494], [7.02, 4.39, 9.058], [5.986, 9.03, 7.961], [1.265, 10.006, 8.505], [1.201, 3.319, 1.494], [8.775, 3.125, 3.092], [1.883, 2.407, 3.627], [6.29, 2.782, 2.476], [9.117, 0.735, 2.457], [2.929, 8.249, 4.918]], "O": [[9.966, 3.309, 6.427], [0.437, 11.087, 8.579], [2.829, 7.688, 9.806], [1.952, 8.22, 1.153], [9.563, 8.83, 0.851], [1.619, 7.865, 5.072], [8.133, 5.161, 8.953], [1.472, 3.069, 6.84], [6.032, 7.888, 4.295], [1.264, 5.701, 6.619], [10.664, 1.127, 5.912], [10.184, 0.17, 1.772], [0.524, 4.348, 2.01], [7.087, 3.141, 9.621], [4.502, 0.264, 3.121], [9.469, 4.177, 3.597], [10.467, 7.603, 6.428], [6.441, 9.628, 0.033], [9.936, 7.088, 8.918], [10.954, 6.058, 4.43], [9.551, 10.871, 10.314], [5.484, 2.712, 3.579], [4.876, 9.267, 1.801], [1.548, 5.9, 0.066], [8.082, 6.287, 4.122], [6.759, 9.869, 8.729], [1.749, 4.562, 8.965], [3.618, 4.628, 7.099], [2.614, 10.139, 8.669], [9.845, 6.584, 2.241], [4.019, 6.661, 0.829], [0.816, 2.9, 4.345], [4.784, 8.596, 8.422], [5.864, 2.249, 1.292], [3.134, 6.19, 3.321], [6.365, 8.622, 6.733], [5.736, 5.844, 2.704], [7.905, 0.164, 2.473], [4.137, 9.74, 10.71], [9.42, 1.93, 3.082], [5.206, 1.089, 5.505], [2.988, 2.014, 4.34], [8.616, 6.523, 11.072], [2.436, 10.432, 1.823], [7.53, 3.341, 2.58], [9.47, 9.575, 7.998], [0.72, 10.013, 0.234], [9.187, 1.144, 8.09], [6.675, 0.618, 10.231], [4.521, 2.217, 9.92], [3.255, 9.153, 3.952], [3.867, 7.899, 5.844], [1.85, 2.353, 2.262], [3.814, 4.225, 1.712], [6.041, 1.423, 7.896], [7.473, 7.704, 2.027], [1.343, 3.245, 0.099], [5.915, 3.52, 6.31], [5.821, 4.838, 8.551], [5.672, 6.099, 6.236], [0.788, 8.738, 8.271], [7.816, 1.72, 5.947], [10.491, 4.815, 10.14]], "Si": [[10.256, 10.251, 0.541], [3.566, 9.04, 9.357], [5.992, 1.937, 9.418], [2.602, 7.092, 0.182], [5.466, 7.629, 5.781], [6.813, 6.91, 3.278], [4.19, 5.702, 2.179], [4.514, 1.536, 4.111], [10.389, 8.241, 7.91], [9.295, 1.795, 6.598], [5.221, 4.783, 7.043], [0.565, 6.82, 5.699], [9.924, 10.967, 8.733], [2.04, 4.489, 7.391], [9.534, 5.764, 3.608], [6.255, 1.942, 6.39], [0.975, 4.611, 10.38], [8.873, 7.444, 1.258], [3.736, 10.016, 2.712], [0.276, 2.632, 5.842], [9.32, 5.869, 9.777]], "Zn": [[4.192, 3.018, 0.419], [6.773, 0.598, 1.133], [1.453, 5.517, 3.043]]}}, "run_times": ["melt and quench on the learned potential PET-MAD-S 1.6 (with VASP's single points, to correct its pressure), 6 runs (99 to 101 atoms): 3,593 to 8,481 s each on 4 vCPUs (AMD EPYC, Intel Xeon).", "r²SCAN+rVV10 relaxation in VASP, 6 runs (99 to 101 atoms): 670 to 1,212 s each on 16 vCPUs (AMD EPYC, Intel Xeon).", "r²SCAN response to a field in VASP, 4 runs (99 to 101 atoms): 991 to 2,190 s each on 16 vCPUs (AMD EPYC, Intel Xeon).", "r²SCAN+rVV10 force constants in VASP, 4 runs (99 to 101 atoms): 915 to 1,296 s each on 16 vCPUs (Intel Xeon).", "r²SCAN+rVV10 elastic constants in VASP, 5 runs (99 to 101 atoms): 2,158 to 2,965 s each on 16 vCPUs (AMD EPYC, Intel Xeon).", "HSE06 levels in VASP, 4 runs (99 to 101 atoms): 145 to 199 s each on 16 vCPUs (AMD EPYC, Intel Xeon).", "r²SCAN optical spectrum in VASP, 4 runs (99 to 101 atoms): 432 to 825 s each on 16 vCPUs (AMD EPYC, Intel Xeon).", "r²SCAN response to a field in VASP (again, by damped steps, as the Born charges had missed their sum rule), 3 runs (99 to 101 atoms): 1,603 to 3,248 s each on 16 vCPUs (AMD EPYC, Intel Xeon).", "r²SCAN+rVV10 elastic constants in VASP, with no result: 2,060 s on 16 vCPUs (Intel Xeon)."]}